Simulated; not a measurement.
{"formula": "BN", "space_group": "P6_3/mmc", "property": "a dopant's or impurity's charge states, levels and formation energy", "of": {"defect": "interstitial Mn"}, "series": ["Guests between the atoms in BN (P6_3/mmc)", "Mn between the atoms in different crystals"], "results": {"r²SCAN+rVV10": {"method": {"name": "r²SCAN+rVV10 supercell at one k-point, searched from several starting structures in PBEsol, corrected for its size, and set against HSE06's band edges, with the energies of the states that are stable or nearly so from a larger supercell of 200 atoms", "program": "VASP 6.6.1 for the supercells and the alignment of the band edges, and our DFT code for the host's permittivities, gap in HSE06 and competing phases, with our own scripts for the search, the relaxations and the size correction", "known_error": "As it's run here, against 10 measured levels of interstitials (all in Si or Ge), this method was 0.08 eV off on average, or 7% of the gap (18% at worst), where guessing mid-gap is 27% off. Any that it didn't find in the gap (2) count as at its edge. That passed our mark. The tests of the method as it's run here weren't blind: the calculation, and our rules for which values count, were refined after results on those cases had been seen, though nothing was fitted to them. Formation energies were checked only for 8 interstitial 3d metals in Si, and were 0.43 eV (16%) from measured ones on average, and mostly too low.", "formation_energies": "They are VASP's, all lowered by 0.04 eV, which is our DFT code's difference from it on single points at a charge of +1, each with its own elements. That is because VASP's PAW files here are lighter."}, "values": {"host_band_gap_in_HSE06_eV": 5.51, "stable_charges": [2, 1, 0, -1], "transition_levels": [{"charges": "+2/+1", "above_valence_band_eV": 1.8, "below_conduction_band_eV": 3.71}, {"charges": "+1/0", "above_valence_band_eV": 3.3, "below_conduction_band_eV": 2.21}, {"charges": "0/-1", "above_valence_band_eV": 5.15, "below_conduction_band_eV": 0.37}], "formation_energy_with_fermi_level_at_valence_band_top_eV": {"+2": -1.09, "+1": 0.72, "0": 4.02, "-1": 9.16, "-2": 15.49}, "formation_energy_with_fermi_level_in_mid_gap_eV": 3.47, "growth_for_these_energies": {"favours_the_defect": "most", "chemical_potentials_from_elements_at_0_K_eV": {"Mn": -0.1}, "in_equilibrium_with": ["solid Mn₄N from the Materials Project", "solid MnB from the Materials Project"]}, "unpaired_electrons": {"+2": 5, "+1": 4, "0": 3, "-1": 2}, "capture_of_a_carrier": {"charge_before": 0, "captures": "hole", "zero_phonon_line_eV": 3.3, "relaxation_energy_eV": 0.55, "mean_phonon_energy_meV": 105, "huang_rhys_factor": 5.3, "classical_barrier_to_nonradiative_capture_eV": 3.42, "emission_peak_if_radiative_eV": 2.75, "emission_width_at_300_K_eV": 0.58}}, "bader_charges": {"method": "Bader's partition of r²SCAN+rVV10's density in our DFT code, on VASP's structures and spins, in units of e. They are usually much smaller than formal charges.", "by_the_cell's_charge": {"+2": {"guest": 1.4, "nearest_neighbours": [{"element": "B", "count": 6, "mean_charge": 2.29, "in_the_perfect_crystal": 2.31}, {"element": "N", "count": 6, "mean_charge": -2.29, "in_the_perfect_crystal": -2.31}]}, "+1": {"guest": 1.0, "nearest_neighbours": [{"element": "B", "count": 6, "mean_charge": 2.26, "in_the_perfect_crystal": 2.31}, {"element": "N", "count": 6, "mean_charge": -2.31, "in_the_perfect_crystal": -2.31}]}, "0": {"guest": 0.76, "nearest_neighbours": [{"element": "B", "count": 6, "mean_charge": 2.2, "in_the_perfect_crystal": 2.31}, {"element": "N", "count": 6, "mean_charge": -2.32, "in_the_perfect_crystal": -2.31}]}, "−1": {"guest": 0.52, "nearest_neighbours": [{"element": "B", "count": 4, "mean_charge": 2.03, "in_the_perfect_crystal": 2.31}, {"element": "N", "count": 4, "mean_charge": -2.31, "in_the_perfect_crystal": -2.31}]}}}, "second_code": {"method": "Our DFT code repeated the stable states in r²SCAN+rVV10 as single points on VASP's structures and spins, with its own PAW files and its own energies of the elements. It then searched each for a lower electronic state, with the spin free and the atoms held. The structures, the band edges, any change in a larger supercell and any hydrogen-like estimate are taken from the first calculation, so those aren't checked.", "levels_above_valence_band": {"(+2/+1)": {"VASP_eV": 1.8, "dft_eV": 1.79, "difference_as_percent_of_the_gap": -0.2}, "(+1/0)": {"VASP_eV": 3.3, "dft_eV": 3.27, "difference_as_percent_of_the_gap": -0.7}, "(0/−1)": {"VASP_eV": 5.15, "dft_eV": 5.15, "difference_as_percent_of_the_gap": 0.1}}, "formation_energy_from_the_elements_in_mid_gap": {"VASP_eV": 3.42, "dft_eV": 3.38, "difference_as_percent": -1.3}, "search_by_charge": {"+2": "It found no state more than 0.05 eV lower.", "+1": "It found no state more than 0.05 eV lower.", "0": "It found no state more than 0.05 eV lower.", "−1": "It found no state more than 0.05 eV lower."}}}, "HSE06": {"method": {"name": "HSE06 supercell at one k-point, with the atoms relaxed from where r²SCAN+rVV10 left them after a search in PBEsol, and also from where the other hybrid did, and corrected for its size, with r²SCAN+rVV10's changes of energy in a larger supercell of 200 atoms", "program": "Our DFT code, after the semilocal runs in VASP 6.6.1, with our own scripts for the search, the relaxations and the size correction", "known_error": "As it's run here, against 9 measured levels of interstitials (all in Si or Ge), this method was 0.13 eV off on average, or 12% of the gap (28% at worst), where guessing mid-gap is 26% off. Any that it didn't find in the gap (2) count as at its edge. That missed our pass mark, since it lacked over a fifth of the levels. It gave no value for 1 more. The tests of the method as it's run here weren't blind: the calculation, and our rules for which values count, were refined after results on those cases had been seen, though nothing was fitted to them."}, "values": {"host_band_gap_eV": 5.51, "stable_charges": [2, 1, 0, -1], "transition_levels": [{"charges": "+2/+1", "above_valence_band_eV": 1.93, "below_conduction_band_eV": 3.58}, {"charges": "+1/0", "above_valence_band_eV": 3.58, "below_conduction_band_eV": 1.93}, {"charges": "0/-1", "above_valence_band_eV": 5.46, "below_conduction_band_eV": 0.05}], "capture_of_a_carrier": {"charge_before": 2, "captures": "electron", "zero_phonon_line_eV": 3.58, "relaxation_energy_eV": 0.42, "mean_phonon_energy_meV": 117, "huang_rhys_factor": 3.6, "classical_barrier_to_nonradiative_capture_eV": 5.86, "emission_peak_if_radiative_eV": 3.15, "emission_width_at_300_K_eV": 0.53}}}, "DD-RSH-CAM": {"method": {"name": "DD-RSH-CAM supercell at one k-point, with the atoms relaxed from where r²SCAN+rVV10 left them after a search in PBEsol, and corrected for its size, with r²SCAN+rVV10's changes of energy in a larger supercell of 200 atoms", "program": "Our DFT code, after the semilocal runs in VASP 6.6.1, with our own scripts for the search, the relaxations and the size correction", "known_error": "As it's run here, against 9 measured levels of interstitials (all in Si or Ge), this method was 0.23 eV off on average, or 20% of the gap (54% at worst), and mostly too high, where guessing mid-gap is 26% off. Any that it didn't find in the gap (2) count as at its edge. That missed our pass mark, since it lacked over a fifth of the levels. It gave no value for 1 more. The tests of the method as it's run here weren't blind: the calculation, and our rules for which values count, were refined after results on those cases had been seen, though nothing was fitted to them."}, "values": {"host_band_gap_eV": 6.73, "stable_charges": [2, 1, 0, -1], "transition_levels": [{"charges": "+2/+1", "above_valence_band_eV": 3.44, "below_conduction_band_eV": 3.29}, {"charges": "+1/0", "above_valence_band_eV": 4.91, "below_conduction_band_eV": 1.82}, {"charges": "0/-1", "above_valence_band_eV": 6.35, "below_conduction_band_eV": 0.38}], "capture_of_a_carrier": {"charge_before": 1, "captures": "hole", "zero_phonon_line_eV": 3.44, "relaxation_energy_eV": 0.55, "mean_phonon_energy_meV": 119, "huang_rhys_factor": 4.6, "classical_barrier_to_nonradiative_capture_eV": 3.81, "emission_peak_if_radiative_eV": 2.89, "emission_width_at_300_K_eV": 0.61}}}}, "agreement": "The functionals r²SCAN+rVV10, HSE06 and DD-RSH-CAM agree that this defect can turn positive (a donor level) or negative (an acceptor level), and that it is stable at a charge of +2, +1, 0 and −1. A level counts here however deep it is, and needn't dope the crystal. Of the levels that can be compared, (+2/+1) differs most: r²SCAN+rVV10, HSE06 and DD-RSH-CAM put it 33%, 35% and 51% of the way up their gaps, and differ by 18% of the gap. These results aren't independent: the hybrids start from r²SCAN+rVV10's structures and spins, or from each other's, and try no other charge, and r²SCAN+rVV10 takes HSE06's band edges.", "formation_energy_from_the_elements_in_mid_gap": {"about": "The guest comes from its element at 0 K, and any atom that it replaces returns to its own, so no compound limits their chemical potentials. The Fermi level is in the middle of HSE06's gap, and each method has its own lowest charge there. The elements have r²SCAN's structures and magnetic orders in each method, but for weak moments and moves worth under 0.05 eV, and any change that r²SCAN found in a larger supercell is added in each. Unless it's noted otherwise, the r²SCAN and rev-vdW-DF2 values are VASP's, shifted by our DFT code's difference from it on single points in r²SCAN. The HSE06 value comes from the same code and supercells as its levels, with no dispersion forces. The rev-vdW-DF2 value comes from single points in VASP on r²SCAN's structures and spins, at each charge within 0.5 eV of the lowest in r²SCAN. HSE06's and rev-vdW-DF2's formation energies haven't been checked against measurements. HSE06's value rests on elemental Mn, and a hybrid is poorly suited to a magnetic metal.", "r²SCAN+rVV10": {"program": "VASP, shifted towards our DFT code", "charge": 1, "energy_eV": 3.38}, "HSE06": {"program": "our DFT code", "charge": 1, "energy_eV": 3.06, "by_charge_with_fermi_level_at_valence_band_top_eV": {"+2": -1.63, "+1": 0.3, "0": 3.89, "−1": 9.35}}, "rev-vdW-DF2": {"program": "VASP, shifted towards our DFT code", "charge": 1, "energy_eV": 3.8}, "agreement": {"on_the_sign": "they agree", "spread_eV": 0.74, "spread_as_percent_of_the_mean_size": 22}}, "explaining_quantities": {"about": "These are for the first supercell, and the charges that came out stable, except those whose energy is only an estimate. Each functional relaxes from the last one's structure, and stops once it's predicted to gain under 8 meV more (16 in r²SCAN, after its first step), so distances may be a few hundredths of an Å off its own minimum, or still the last one's. One k-point can split bonds that should be equal, by as much as 6% for a soft centre in a narrow gap, and so a splitting of that size doesn't show a real distortion. A guest's move off its site may be false too. Orbitals are Kohn–Sham ones at the supercell's one k-point, which misses the band edges, and count from that functional's own valence-band top with no correction for the cell's charge, so they aren't transition levels. The nearest atoms needn't all be bonded.", "host_band_edges_on_r²SCAN+rVV10's_structure_with_the_mean_potentials_aligned": {"r²SCAN+rVV10": {"valence_band_top_eV": 0.0, "conduction_band_bottom_eV": 4.76}, "HSE06": {"valence_band_top_eV": -0.55, "conduction_band_bottom_eV": 4.96}}, "host_static_permittivity_in_r²SCAN_principal_values": [3.2, 6.3, 6.3], "r²SCAN+rVV10": {"moments_and_shares": "within VASP's atomic spheres", "by_charge": {"+2": {"nearest_atoms_Å": {"N": [2.31, 2.31, 2.31, 2.31, 2.32, 2.32], "B": [2.42, 2.42, 2.43, 2.43, 2.43, 2.43]}, "largest_move_of_a_host_atom_Å": 0.3, "the_cell's_moment_μB": 5, "moment_on_the_guest_μB": 4.42, "highest_filled_orbital": {"eV": -0.13, "percent_on_the_guest": 13}, "lowest_empty_orbital": {"eV": 2.11, "percent_on_the_guest": 86}}, "+1": {"nearest_atoms_Å": {"N": [2.31, 2.31, 2.32, 2.32, 2.33, 2.33], "B": [2.32, 2.32, 2.36, 2.36, 2.4, 2.4]}, "largest_move_of_a_host_atom_Å": 0.26, "the_cell's_moment_μB": 4, "moment_on_the_guest_μB": 3.71, "highest_filled_orbital": {"eV": 2.38, "percent_on_the_guest": 78}, "lowest_empty_orbital": {"eV": 3.33, "percent_on_the_guest": 71}}, "0": {"nearest_atoms_Å": {"B": [2.27, 2.27, 2.27, 2.27, 2.27, 2.27], "N": [2.3, 2.3, 2.31, 2.31, 2.31, 2.31]}, "largest_move_of_a_host_atom_Å": 0.17, "the_cell's_moment_μB": 3, "moment_on_the_guest_μB": 3.07, "highest_filled_orbital": {"eV": 2.86, "percent_on_the_guest": 69}, "lowest_empty_orbital": {"eV": 4.4, "percent_on_the_guest": 86}}, "-1": {"nearest_atoms_Å": {"N": [2.0, 2.32, 2.34, 2.37], "B": [2.07, 2.16, 2.18, 2.2]}, "largest_move_of_a_host_atom_Å": 0.48, "the_cell's_moment_μB": 2, "moment_on_the_guest_μB": 2.56, "highest_filled_orbital": {"eV": 3.29, "percent_on_the_guest": 64}, "lowest_empty_orbital": {"eV": 4.98, "percent_on_the_guest": 16}}}}, "HSE06": {"moments_and_shares": "Hirshfeld's and Voronoi's, in our DFT code", "by_charge": {"+2": {"nearest_atoms_Å": {"N": [2.3, 2.3, 2.3, 2.3, 2.31, 2.31], "B": [2.41, 2.41, 2.41, 2.41, 2.41, 2.41]}, "largest_move_of_a_host_atom_Å": 0.27, "the_cell's_moment_μB": 5, "moment_on_the_guest_μB": 4.45, "highest_filled_orbital": {"eV": -0.17, "percent_on_the_guest": 2}, "lowest_empty_orbital": {"eV": 3.42, "percent_on_the_guest": 60}}, "+1": {"nearest_atoms_Å": {"B": [2.31, 2.31, 2.36, 2.36, 2.38, 2.38], "N": [2.31, 2.31, 2.31, 2.31, 2.32, 2.32]}, "largest_move_of_a_host_atom_Å": 0.24, "the_cell's_moment_μB": 4, "moment_on_the_guest_μB": 3.69, "highest_filled_orbital": {"eV": 2.4, "percent_on_the_guest": 63}, "lowest_empty_orbital": {"eV": 4.6, "percent_on_the_guest": 37}}, "0": {"nearest_atoms_Å": {"B": [2.26, 2.26, 2.26, 2.26, 2.26, 2.26], "N": [2.29, 2.29, 2.29, 2.29, 2.29, 2.29]}, "largest_move_of_a_host_atom_Å": 0.14, "the_cell's_moment_μB": 3, "moment_on_the_guest_μB": 3.06, "highest_filled_orbital": {"eV": 3.15, "percent_on_the_guest": 49}, "lowest_empty_orbital": {"eV": 5.69, "percent_on_the_guest": 16}}, "-1": {"nearest_atoms_Å": {"N": [1.97, 2.33, 2.33, 2.36], "B": [2.04, 2.15, 2.17, 2.19]}, "largest_move_of_a_host_atom_Å": 0.43, "the_cell's_moment_μB": 2, "moment_on_the_guest_μB": 2.69, "highest_filled_orbital": {"eV": 3.62, "percent_on_the_guest": 42}, "lowest_empty_orbital": {"eV": 5.76, "percent_on_the_guest": 5}}}}, "DD-RSH-CAM": {"moments_and_shares": "Hirshfeld's and Voronoi's, in our DFT code", "by_charge": {"+2": {"nearest_atoms_Å": {"N": [2.3, 2.3, 2.3, 2.3, 2.31, 2.31], "B": [2.42, 2.42, 2.42, 2.42, 2.42, 2.42]}, "largest_move_of_a_host_atom_Å": 0.28, "the_cell's_moment_μB": 5, "moment_on_the_guest_μB": 4.56, "highest_filled_orbital": {"eV": -0.18, "percent_on_the_guest": 1}, "lowest_empty_orbital": {"eV": 5.43, "percent_on_the_guest": 37}}, "+1": {"nearest_atoms_Å": {"B": [2.3, 2.3, 2.39, 2.39, 2.39, 2.39], "N": [2.3, 2.3, 2.31, 2.31, 2.31, 2.31]}, "largest_move_of_a_host_atom_Å": 0.25, "the_cell's_moment_μB": 4, "moment_on_the_guest_μB": 3.95, "highest_filled_orbital": {"eV": 3.33, "percent_on_the_guest": 50}, "lowest_empty_orbital": {"eV": 6.22, "percent_on_the_guest": 21}}, "0": {"nearest_atoms_Å": {"B": [2.28, 2.28, 2.28, 2.28, 2.28, 2.28], "N": [2.29, 2.29, 2.3, 2.3, 2.3, 2.3]}, "largest_move_of_a_host_atom_Å": 0.15, "the_cell's_moment_μB": 3, "moment_on_the_guest_μB": 3.57, "highest_filled_orbital": {"eV": 4.09, "percent_on_the_guest": 36}, "lowest_empty_orbital": {"eV": 6.86, "percent_on_the_guest": 4}}, "-1": {"nearest_atoms_Å": {"N": [2.02, 2.34, 2.34, 2.36], "B": [2.09, 2.22, 2.24, 2.26]}, "largest_move_of_a_host_atom_Å": 0.53, "the_cell's_moment_μB": 2, "moment_on_the_guest_μB": 3.5, "highest_filled_orbital": {"eV": 4.3, "percent_on_the_guest": 25}, "lowest_empty_orbital": {"eV": 6.93, "percent_on_the_guest": 5}}}}}, "structure": {"host": {"relaxed_in": "r²SCAN+rVV10", "relaxed_by": "our DFT code", "cell": {"a": 2.501, "c": 6.529}, "sites": [["B", "2c", "1/3", "2/3", 0.25], ["N", "2d", "1/3", "2/3", 0.75]], "starting_structure": "a measured one from the Crystallography Open Database"}, "defect_in_r²SCAN+rVV10": {"supercell_vectors_Å": [[3.751, -6.497, 6.529], [-7.502, 0.0, 6.529], [-5.001, -8.662, 0.0]], "the_16_nearest_atoms_from_the_guest_by_charge_Å": {"+2": [["N", 1.24, -0.72, -1.81], ["N", -1.25, 0.72, 1.81], ["N", 0.0, 1.44, -1.81], ["N", 0.0, -1.44, 1.81], ["N", 1.24, 0.72, 1.82], ["N", -1.25, -0.72, -1.82], ["B", 1.28, 0.74, -1.92], ["B", -1.29, -0.74, 1.92], ["B", 1.29, -0.74, 1.92], ["B", -1.29, 0.74, -1.92], ["B", 0.0, 1.48, 1.92], ["B", 0.0, -1.49, -1.93], ["B", -2.52, 1.46, 1.71], ["B", 2.52, -1.46, -1.71], ["B", 0.0, 2.91, -1.72], ["B", 0.0, -2.91, 1.72]], "+1": [["N", 0.0, -1.44, 1.81], ["N", 0.0, 1.44, -1.81], ["N", 1.25, 0.71, 1.81], ["N", -1.26, -0.71, -1.81], ["B", 0.0, 1.47, 1.8], ["B", 0.0, -1.47, -1.8], ["N", 1.25, -0.72, -1.82], ["N", -1.25, 0.72, 1.82], ["B", -1.28, -0.73, 1.85], ["B", 1.28, 0.73, -1.85], ["B", 1.28, -0.74, 1.89], ["B", -1.28, 0.74, -1.89], ["B", 0.0, -2.9, 1.7], ["B", 0.0, 2.9, -1.71], ["B", 2.52, 1.45, 1.71], ["B", -2.52, -1.45, -1.71]], "0": [["B", 0.0, -1.46, -1.73], ["B", 0.0, 1.46, 1.73], ["B", 1.27, -0.74, 1.73], ["B", -1.27, 0.74, -1.73], ["B", -1.27, -0.73, 1.74], ["B", 1.27, 0.73, -1.74], ["N", -1.26, -0.72, -1.79], ["N", 1.26, 0.72, 1.79], ["N", 1.26, -0.72, -1.79], ["N", -1.26, 0.72, 1.79], ["N", 0.0, 1.46, -1.8], ["N", 0.0, -1.46, 1.8], ["B", -2.51, -1.45, -1.69], ["B", 2.51, 1.45, 1.69], ["B", -2.51, 1.45, 1.7], ["B", 2.51, -1.45, -1.7]], "-1": [["N", -0.03, 0.01, -2.0], ["B", -0.04, -0.01, 2.06], ["B", 1.21, -0.71, -1.64], ["B", -0.03, 1.44, -1.64], ["B", -1.27, -0.7, -1.66], ["N", 1.21, -0.73, 1.85], ["N", -0.04, 1.43, 1.85], ["N", -1.29, -0.73, 1.85], ["B", 2.46, -0.01, 1.7], ["B", 1.22, 2.16, 1.7], ["B", 1.21, -2.18, 1.7], ["B", -1.29, 2.16, 1.69], ["B", -1.29, -2.18, 1.7], ["N", 2.5, 0.02, -1.76], ["B", -2.54, -0.01, 1.7], ["N", 1.24, 2.19, -1.75]]}}}, "notes": {"on all the methods": ["Charges from +3 to −3 were calculated, in a supercell of 96 atoms whose images lie 9.9 Å apart. There, at one mean-value k-point, away from Γ, VASP relaxed 83 defect structures with PBEsol, and then, with r²SCAN+rVV10, the best at each charge that the defect held. A relaxation stops, often at its first step in the second functional, once it is predicted to gain under 4 meV more in the first or 8 meV in the second (16 after its first step), and that gain is counted. One that runs out of steps may have up to 50 meV left. The size correction (after Kumagai and Oba) uses a static permittivity of 3.2 to 6.3 by axis. Of the structures in PBEsol, 40 began from random places, at charges of +2, +1, 0 and −1. Where PBEsol left other forms near the best there, the lowest few were relaxed in r²SCAN+rVV10 too. Last, six in PBEsol began from the best structure of a nearby charge. That stage, with its finds carried to nearby charges, lowered the first supercell's own state by 0.17 eV at −1. Since the first supercell's size can decide between close structures, one more of them, at a charge of +1, was relaxed in r²SCAN+rVV10 in a larger one too. No clearly lower state came of that.", "Only its likeliest places and some random ones were calculated, so a lower one may have been missed.", "A guest that takes a host atom's site, and leaves that atom between the others, can count as this defect too, but the search often misses such forms. The values aren't compared with those of the two as separate defects, which may cost less.", "Only the nearest neighbours are listed, so longer bonds may be left out.", "Every value leaves out spin–orbit coupling, which in r²SCAN+rVV10 hardly changes the host's gap.", "The host was relaxed with its symmetry kept. On a coarser k-mesh that both codes took, VASP's gap with the supercell's PAW files differs from our DFT code's in HSE06 by −0.008 eV (−0.1%), and in DD-RSH-CAM by −0.008 eV (−0.1%).", "DD-RSH-CAM's share of exact exchange comes from the electronic permittivity in r²SCAN, and wasn't made self-consistent. Fitted to the screening in the random-phase approximation on r²SCAN's bands, its inverse range is 1.42 Å⁻¹.", "The search can still miss a lower structure. In 91 settled defects of a random sample, twelve further random starting structures at each charge that they held lowered the least energy at some Fermi level by over 0.1 eV in 11, in r²SCAN's first supercell. The median of those falls was 0.4 eV (17% of the gap), and the largest 1.9 eV. Counting unstable charges too, 27 of 424 states fell by over 0.1 eV. This record's values include no such further random structures.", "At a charge of −1, the stage with random starts replaced the search's earlier state, for a gain of under 0.5 eV. That earlier state didn't go on to any larger supercell or hybrid, where it could be the lower. ", "To scale any error here, 0.1 eV is 1.8% of this crystal's gap in HSE06. The tests and other runs of ours that the methods' notes cite mostly used earlier builds of the programs."], "on r²SCAN+rVV10": ["Aligned by the mean electrostatic potential, HSE06's valence-band top lies 0.55 eV below r²SCAN+rVV10's, and its conduction-band bottom 0.21 eV above r²SCAN+rVV10's, whose gap is 4.76 eV with the supercell's settings. Unless it is said below, a deep level stays put while those edges move, so its depth changes by that edge's shift.", "With r²SCAN+rVV10, VASP also relaxed the states that are stable or nearly so in a larger supercell, of 200 atoms whose images lie 12.5 Å apart, and corrected them likewise. That changed their energies by −0.02 eV at +2, −0.03 eV at +1, −0.07 eV at 0 and +0.03 eV at −1. The results include those changes, while the structures and the relaxation that follows a capture are the first cell's. Any other charge takes the change of the nearest one that was repeated. Counting from the valence-band top, the first cell alone gave (+2/+1) at 1.81 eV; (+1/0) at 3.34 eV; (0/−1) at 5.05 eV.", "At a charge of +2, with five unpaired electrons and 94% of the atoms' spin on one Mn, it has 6 N at 2.31 Å and 6 B at 2.43 Å. At a charge of +1, with four unpaired electrons and 92% of the atoms' spin on one Mn, it has 6 N at 2.32 Å and 6 B at 2.32 to 2.40 Å. At a charge of 0, with three unpaired electrons and 88% of the atoms' spin on one Mn, it has 6 B at 2.27 Å and 6 N at 2.31 Å. At a charge of −1, with two unpaired electrons and 85% of the atoms' spin on one Mn, it has 4 N at 2.00 to 2.37 Å and 4 B at 2.07 to 2.20 Å.", "From its element at 0 K, whatever else that would form, it costs 0.10 eV less.", "At a charge of 0 the defect can capture a hole from the valence-band top, which frees 3.30 eV. The atoms then move, by 1.3 amu^½ Å in mass-weighted distance, and give 0.55 eV to phonons, so the emission peaks at 2.75 eV. Of that relaxation, 0.13 eV is the correction for the cell's size, mostly for the ions' polarisation beyond it. The motion and its forces are only those within the cell. By the forces that set off that motion, the phonons' mean energy is 105 meV, and so the Huang–Rhys factor is 5.3. That makes the band 0.57 eV wide at half its height in the cold, and 0.58 eV at 300 K. The two states' parabolas cross 3.4 eV up, which is the classical barrier to capture without light. Any error in HSE06's gap passes into these energies. Stiff modes rule the phonons' mean energy, so the Huang–Rhys factor is a lower bound. This isn't the light of a transition within Mn's own d or f shells, which wasn't calculated. In our tests of an earlier version of this method in GaN, emission peaks were 0.15 to 0.9 eV too low, or 4 to 26% of its gap.", "Each layer's mean position in its plane was held, since in a supercell one defect can make whole layers slide, as it couldn't in a large crystal. Where Mn has a partly filled d or f shell, its levels are less sure, since r²SCAN misplaces such a shell.", "With the Fermi level at the valence-band top, the formation energy is 0.81 eV at a charge of +3 and 22.50 eV at −3. By these runs those charges are never stable, and in a larger cell the defect may not keep them.", "N₂ is taken as no richer than at 1000 K and 1 bar, and all else is at 0 K. With the Fermi level less than 0.54 eV above the valence-band top its energy is below zero, so it would form until it had pushed the Fermi level back.", "The size correction reaches 2.0 eV in the first supercell, so the energy at a charge of +2 is less sure. HSE06 often makes so wide a gap too narrow, by a few tenths of an eV or, in the widest, by over 2 eV, so levels may lie further from one edge or both than is given, and one just inside the true gap may be missed. The edges' error also passes into the formation energies of charged states, and of those with a shallow or localised carrier.", "The chemical potentials rest on energies at 0 K in r²SCAN+rVV10, by our DFT code, of the elements, the host and any competing phases, each relaxed within its symmetry and searched for lower magnetic states in small cells. Those phases were picked from lists of known and predicted crystals by earlier calculations and learned potentials' estimates, so one may have been missed. Unmeasured cells that seem to be only the host with a little of the guest weren't counted."], "on HSE06": ["Our DFT code then relaxed the perfect cell and nine of the defect's structures in HSE06, on the same lattice but without dispersion forces. The perfect cell's atoms hardly moved. The valence-band top is the perfect cell's highest level, moved by HSE06's step from its k-point to the true top, and the gap of 5.5 eV is HSE06's by our DFT code.", "At each structure's end our DFT code searched for a lower electronic state, with the net spin free. The atoms were held in that search, so it can miss a state that is lower only once they have moved. At a charge of +3 it found a state 0.25 eV lower, with a net moment of 4.0 μB, which isn't counted, since a carrier is in a band or a wide orbital there, which gains too much by exchange with itself in so small a cell. At a charge of −3 the state that counts is that search's, with opposed moments and no net spin, and lies 0.45 eV below the state with no net spin from which the search began, which is part of its gain on relaxing.", "At a charge of −2 the defect was also relaxed from the structure and spin that it has in DD-RSH-CAM, which gave the state that counts, whose gain on relaxing is from there.", "With r²SCAN+rVV10, VASP also relaxed the states that are stable or nearly so in a larger supercell, of 200 atoms whose images lie 12.5 Å apart, and corrected them likewise. That changed their energies by −0.02 eV at +2, −0.03 eV at +1, −0.07 eV at 0 and +0.03 eV at −1. HSE06 wasn't run in that cell, and its energies at those charges are given the same changes. Any other charge takes the change of the nearest one that was repeated.", "As the Fermi level rises through the gap, the defect's charge goes from +2 to +1, then 0, then −1. (+2/+1) lies 1.93 eV above the valence-band top and 3.58 eV below the conduction-band bottom. (+1/0) lies 3.58 eV above the valence-band top and 1.93 eV below the conduction-band bottom. (0/−1) lies 5.46 eV above the valence-band top and 0.05 eV below the conduction-band bottom.", "Counting from the valence-band top, the study from r²SCAN+rVV10's energies, in the same gap, has (+2/+1) at 1.80 eV; (+1/0) at 3.30 eV; (0/−1) at 5.15 eV.", "At a charge of +2, with five unpaired electrons and 89% of the atoms' spin on one Mn, it has 6 N at 2.30 Å and 6 B at 2.41 Å. At a charge of +1, with four unpaired electrons and 91% of the atoms' spin on one Mn, it has 6 B at 2.31 to 2.38 Å and 6 N at 2.32 Å. At a charge of 0, with three unpaired electrons and 90% of the atoms' spin on one Mn, it has 6 B at 2.26 Å and 6 N at 2.29 Å. At a charge of −1, with two unpaired electrons and 78% of the atoms' spin on one Mn, it has 4 N at 1.97 to 2.36 Å and 4 B at 2.04 to 2.19 Å.", "The defect's own relaxation in HSE06 gained 0.01 eV at +3, 0.01 eV at +2, 0.01 eV at +1, 0.01 eV at 0, 0.02 eV at −1, 0.10 eV at −2 and 0.50 eV at −3.", "At a charge of +2 the defect can capture an electron from the conduction-band bottom, which frees 3.58 eV. The atoms then move, by 0.9 amu^½ Å in mass-weighted distance, and give 0.42 eV to phonons, so the emission peaks at 3.15 eV. Of that relaxation, 0.13 eV is the correction for the cell's size, mostly for the ions' polarisation beyond it. The motion and its forces are only those within the cell. By the forces that set off that motion, the phonons' mean energy is 117 meV, and so the Huang–Rhys factor is 3.6. That makes the band 0.52 eV wide at half its height in the cold, and 0.53 eV at 300 K. The two states' parabolas cross 5.9 eV up, which is the classical barrier to capture without light. Any error in HSE06's gap passes into these energies. Stiff modes rule the phonons' mean energy, so the Huang–Rhys factor is a lower bound. This isn't the light of a transition within Mn's own d or f shells, which wasn't calculated. This hybrid's light, as it's calculated here, wasn't checked against measurement.", "Each layer's mean position in its plane was held, since in a supercell one defect can make whole layers slide, as it couldn't in a large crystal. Where Mn has a partly filled d or f shell, its levels are less sure, since its starting structures and spins come from semilocal functionals, and a hybrid too can misplace such a shell.", "The level (0/−1) lies so near the conduction-band bottom that the charge −1 may not be stable. HSE06 often makes so wide a gap too narrow, by a few tenths of an eV or, in the widest, by over 2 eV, so levels may lie further from one edge or both than is given, and one just inside the true gap may be missed."], "on DD-RSH-CAM": ["Our DFT code then relaxed the perfect cell and ten of the defect's structures in DD-RSH-CAM, on the same lattice but without dispersion forces. The perfect cell's atoms hardly moved. The valence-band top is the perfect cell's highest level, moved by DD-RSH-CAM's step from its k-point to the true top, and the gap of 6.7 eV is DD-RSH-CAM's by our DFT code. DD-RSH-CAM's share of exact exchange falls from 100% at short range to 26% at long range, which is the inverse of the crystal's electronic permittivity, and is half way between at 0.3 Å.", "At each structure's end our DFT code searched for a lower electronic state, with the net spin free. The atoms were held in that search, so it can miss a state that is lower only once they have moved. At a charge of +3 it found a state 1.05 eV lower, with a net moment of 4.0 μB, which isn't counted, since a carrier is in a band or a wide orbital there, which gains too much by exchange with itself in so small a cell. At a charge of −3 the state that counts is that search's, with two unpaired electrons, and lies 2.80 eV below the state with no net spin from which the search began, which is part of its gain on relaxing.", "With r²SCAN+rVV10, VASP also relaxed the states that are stable or nearly so in a larger supercell, of 200 atoms whose images lie 12.5 Å apart, and corrected them likewise. That changed their energies by −0.02 eV at +2, −0.03 eV at +1, −0.07 eV at 0 and +0.03 eV at −1. DD-RSH-CAM wasn't run in that cell, and its energies at those charges are given the same changes. Any other charge takes the change of the nearest one that was repeated.", "As the Fermi level rises through the gap, the defect's charge goes from +2 to +1, then 0, then −1. (+2/+1) lies 3.44 eV above the valence-band top and 3.29 eV below the conduction-band bottom. (+1/0) lies 4.91 eV above the valence-band top and 1.82 eV below the conduction-band bottom. (0/−1) lies 6.35 eV above the valence-band top and 0.38 eV below the conduction-band bottom.", "Counting from the valence-band top, the study from r²SCAN+rVV10's energies, in HSE06's gap of 5.5 eV, has (+2/+1) at 1.80 eV; (+1/0) at 3.30 eV; (0/−1) at 5.15 eV. That puts (+2/+1) 3.71 eV, (+1/0) 2.21 eV and (0/−1) 0.37 eV below HSE06's conduction-band bottom.", "At a charge of +2, with five unpaired electrons and 91% of the atoms' spin on one Mn, it has 6 N at 2.30 Å and 6 B at 2.42 Å. At a charge of +1, with four unpaired electrons and 92% of the atoms' spin on one Mn, it has 6 B at 2.30 to 2.39 Å and 6 N at 2.31 Å. At a charge of 0, with three unpaired electrons and 84% of the atoms' spin on one Mn, it has 6 B at 2.28 Å and 6 N at 2.30 Å. At a charge of −1, with two unpaired electrons and 70% of the atoms' spin on one Mn, it has 4 N at 2.02 to 2.36 Å and 4 B at 2.09 to 2.26 Å.", "The defect's own relaxation in DD-RSH-CAM gained 0.04 eV at +3, 0.01 eV at +2, 0.02 eV at +1, 0.04 eV at 0, 0.09 eV at −1, 0.12 eV at −2 and 3.27 eV at −3.", "At a charge of +1 the defect can capture a hole from the valence-band top, which frees 3.44 eV. The atoms then move, by 0.9 amu^½ Å in mass-weighted distance, and give 0.55 eV to phonons, so the emission peaks at 2.89 eV. Of that relaxation, 0.15 eV is the correction for the cell's size, mostly for the ions' polarisation beyond it. The motion and its forces are only those within the cell. By the forces that set off that motion, the phonons' mean energy is 119 meV, and so the Huang–Rhys factor is 4.6. That makes the band 0.60 eV wide at half its height in the cold, and 0.61 eV at 300 K. The two states' parabolas cross 3.8 eV up, which is the classical barrier to capture without light. Any error in DD-RSH-CAM's gap passes into these energies. Stiff modes rule the phonons' mean energy, so the Huang–Rhys factor is a lower bound. This isn't the light of a transition within Mn's own d or f shells, which wasn't calculated. This hybrid's light, as it's calculated here, wasn't checked against measurement.", "Each layer's mean position in its plane was held, since in a supercell one defect can make whole layers slide, as it couldn't in a large crystal. Where Mn has a partly filled d or f shell, its levels are less sure, since its starting structures and spins come from semilocal functionals, and a hybrid too can misplace such a shell."]}, "run_times": ["HSE06 single point, with a search for lower states, in our DFT code (96 atoms): 127 s on 8 vCPUs (AMD EPYC).", "HSE06 relaxation, with a search for lower states, in our DFT code, 4 runs (96 to 97 atoms): 59 to 1,406 s each on 8 vCPUs (AMD EPYC, Intel Xeon).", "HSE06 band edges of the host in our DFT code (4 atoms): 4 s on 16 vCPUs (AMD EPYC).", "HSE06 relaxation, with a search for lower states, in our DFT code, 6 runs (97 atoms): 16 to 49 s each on one H200.", "DD-RSH-CAM single point, with a search for lower states, in our DFT code (96 atoms): 214 s on 8 vCPUs (AMD EPYC).", "DD-RSH-CAM relaxation, with a search for lower states, in our DFT code, 5 runs (96 to 97 atoms): 92 to 2,622 s each on 8 vCPUs (AMD EPYC, Intel Xeon).", "DD-RSH-CAM band edges of the host in our DFT code (4 atoms): 5 s on 16 vCPUs (AMD EPYC).", "DD-RSH-CAM relaxation, with a search for lower states, in our DFT code, 6 runs (97 atoms): 28 to 94 s each on one H200.", "HSE06 single point, with a search for lower states, in our DFT code (97 atoms): 21 s on one H200.", "DD-RSH-CAM single point, with a search for lower states, in our DFT code (97 atoms): 27 s on one H200.", "HSE06 single point of a reference in our DFT code (29 atoms): 1,140 s on 8 vCPUs (AMD EPYC).", "r²SCAN+rVV10 single point, with a search for lower states, in our DFT code, 5 runs (96 to 97 atoms): 48 to 237 s each on 8 vCPUs (AMD EPYC, Intel Xeon).", "r²SCAN+rVV10 single point of a reference in our DFT code (29 atoms): 130 s on 8 vCPUs (AMD EPYC)."]}